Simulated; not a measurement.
{"formula": "ScPt2Zn3", "space_group": "P6/mmm", "property": "orbital make-up of the electronic states", "method": {"name": "r²SCAN, with Löwdin's projections of the states", "program": "our DFT code", "known_error": "In our tests on 61 crystals, our DFT code and VASP agreed within 0.05 eV on a centre and 1 point on a share nine times in ten, but another choice of orbitals often changes a share by 10 to 60% of itself, and typically moves a centre by 0.1 eV, or by 0.3 for an early metal's d and 0.7 for a metal's p."}, "notes": ["Our DFT code projects the states on free atoms' orbitals, made orthogonal by Löwdin's method, and our own script averages over energy, so counts and shares are approximate.", "A shell's centre is the mean energy of the middle 80% of its filled states, over all its element's atoms, and its marks are the means around their 10% and 90% points. Its count includes its share of the bonds, so a formally empty shell has one too.", "In our tests against measurement (in arXiv:1505.05245 and arXiv:2007.11150), r²SCAN put the d states of Zn and Cd 1.6 to 3.2 eV too high.", "Energies are from the Fermi level, and states are counted down to −12 eV, or −17 for Sc 3d and Zn 3d. A shell may have gaps between its marks, so its centre is a mean and needn't be a level. Weight in a distant band can pull a mark far out, and the centre too.", "Densities of states are of both spins, and are converged to about 5%, except beside narrow peaks and in dips. Those at the Fermi level are averaged over about 0.1 eV, so beside a steep edge they take in its tail.", "The d shell of Sc is wide enough to take in part of the neighbours' states, so its weight in the filled states and at the Fermi level can be too high.", "These states are calculated without spin–orbit coupling, which would split Pt 5d."], "caution": "Some of these results are doubtful; see the notes after them.", "values": {"filled_shells": {"Sc 3d": {"electrons_per_atom": 1.9, "centre_eV": -2.04, "lower_mark_eV": -5.8, "upper_mark_eV": -0.1}, "Pt 5d": {"electrons_per_atom": 9.2, "centre_eV": -3.5, "lower_mark_eV": -5.7, "upper_mark_eV": -1.7}, "Zn 3d": {"electrons_per_atom": 10.0, "centre_eV": -7.6, "lower_mark_eV": -8.2, "upper_mark_eV": -6.8}}, "states_at_the_fermi_level_per_eV_per_atom": 0.52, "mean_states_per_eV_per_atom_in_ranges_from_the_fermi_level": {"−1.5 to 0 eV": 0.5, "−0.3 to 0 eV": 0.48, "0 to 0.3 eV": 0.56, "0 to 1.5 eV": 0.38}, "shares_at_the_fermi_level_percent": {"Sc 3d": 40, "Pt 5d": 11, "Zn 3d": 1, "the rest": 47}, "states_at_the_fermi_level_per_eV_per_atom_of_its_element": {"Sc 3d": 1.24, "Pt 5d": 0.18, "Zn 3d": 0.014}}, "structure": {"cell": {"a": 5.105, "c": 4.283}, "sites": [["Sc", "1a", 0, 0, 0], ["Pt", "2c", "1/3", "2/3", 0], ["Zn", "3g", 0.5, 0, 0.5]], "relaxed_in": "r²SCAN", "starting_structure": "a calculated one from the Alexandria database"}, "ground_state": {"method": "r²SCAN", "program": "our DFT code", "energy_above_hull_meV_per_atom": 42, "magnetic_order": "none"}, "notes_on_the_results": {"notes": ["Within 1.5 eV of the Fermi level the density of states, per eV and atom and averaged over about 0.1 eV, is highest (1.13) at −1.45 eV. It stays above half of that from −1.58 to −1.27 eV, which reaches beyond those 1.5 eV. Within 1.5 eV of the Fermi level it is lowest (0.22) at +0.70 eV.", "The rest of the states lies in shells that aren't named, such as most elements' outer s, or in no orbital, as between the atoms. At the Fermi level it is so large that the named shells are a poor description. Most metals' empty p shells aren't projected on, so their neighbours' counts and shares take in part of that weight."]}, "run_times": {"this_property": ["Our DFT code, r²SCAN single point with density of states (6 atoms, 8×8×8 k-mesh, 15×15×15 k-mesh for the density of states): 24 s on 4 vCPUs (AMD EPYC)."]}}